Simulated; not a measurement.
{"formula": "PrScO3", "space_group": "Pnma", "property": "the band gap in LAK, TASK, mTASK or HLE17, semilocal stand-ins for a hybrid", "method": {"name": "a meta-GGA made for gaps, starting from the crystal as relaxed in r²SCAN", "program": "VASP 6.6.1", "settings": {"functional": "TASK"}, "run_in": "TASK", "in_general": "Each meta-GGA is self-consistent on the ground state's structure and magnetic order, without spin–orbit coupling. In our tests against measured gaps, mean errors for s–p semiconductors and wide-gap insulators were: TASK +0.1 and −0.5 eV, mTASK +0.4 and +0.5, LAK −0.2 and −2.4, HLE17 −0.3 and −1.7, and r²SCAN −0.6 and −2.5. All were low for oxides with empty d shells, and TASK averaged −0.7 in oxides and fluorides. VASP gives the levels, and our own scripts find the band edges. Any check in GPAW calls Libxc through a wrapper of our own for LAK and HLE17, and makes some of its PAW files afresh.", "caveats": ["Our PAW files hold the 4f electrons of Pr in the core, as those of a trivalent ion, so its 4f moments and levels are left out unless a method treats that shell by name."]}, "structure": {"cell": {"a": 5.812, "b": 8.054, "c": 5.618}, "sites": [["Pr", "4c", 0.0536, 0.25, 0.4855], ["Sc", "4a", 0, 0, 0], ["O", "4c", 0.4638, 0.25, 0.603], ["O", "8d", 0.2023, 0.5548, 0.7017]], "relaxed_in": "r²SCAN", "starting_structure": "a measured one from the Crystallography Open Database"}, "values": {"band_gap_in_TASK_in_eV": 5.54, "excess_of_the_least_direct_gap_over_the_band_gap_in_TASK_in_eV": 0}, "notes_on_the_results": {"notes": ["Band gap in TASK, by VASP, on the structure that r²SCAN gave: 5.54 eV, direct, at Γ.", "Band gap in r²SCAN itself, by our DFT code in the ground state: 4.88 eV, direct, at Γ."]}, "run_times": {"this_calculation": ["VASP, TASK ground state and band-edge search (20 atoms, 36 k-points): 12 min on 16 vCPUs (Intel Xeon)."]}}